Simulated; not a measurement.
{"series": "Ions by the loss of X from Ga(NH2)X2, in the gas", "what_changes": "the ligand X", "about": "These values are gathered from the members' own records, and the series may have further members that aren't given here. A pair of members is compared in the methods that have both. The methods disagree on it if two put it in opposite orders, each by more than any stated margin, and it's otherwise too close to tell if one is within that margin. Signs are counted likewise. A percentage is null where the mean size is within the margin. Agreement between methods doesn't show that they're right.", "quantities": [{"quantity": "the threshold at 0 K of dissociative attachment, with the electron on what is lost, in eV", "methods_and_checks": ["A threshold is the least energy that an electron has to bring for the parts at rest, with no barrier or resonance calculated, and a negative one means that the step gives out energy. Single points in PySCF, in a triple-zeta basis with diffuse functions (quadruple zeta for CCSD(T)), on ωB97X-D3(BJ) structures, with a shared spin–orbit shift and, unless the value is vertical, zero-point energy. A member may never have been made. Each ion has the lowest form that any start reached. Other isomers weren't searched for, and may lie lower. Thresholds of attachment aren't checked against measurements."], "members": [{"member": "e⁻ + GaH2(NH2) → GaH(NH2) + H⁻ (X = H)", "ωB97M-V": 2.71, "PBE0-D3(BJ)": 2.75, "r²SCAN-D4": 2.69, "B2GP-PLYP-D3(BJ)": 2.9, "CCSD(T)": 2.78}, {"member": "e⁻ + GaMe2(NH2) → GaMe(NH2) + CH3⁻ (X = Me)", "ωB97M-V": 3.24, "PBE0-D3(BJ)": 3.25, "r²SCAN-D4": 3.15, "B2GP-PLYP-D3(BJ)": 3.28, "CCSD(T)": 3.26}, {"member": "e⁻ + GaF2(NH2) → GaF(NH2) + F⁻ (X = F)", "ωB97M-V": 2.05, "PBE0-D3(BJ)": 2.02, "r²SCAN-D4": 2.03, "B2GP-PLYP-D3(BJ)": 2.07, "CCSD(T)": 2.17}, {"member": "e⁻ + GaCl2(NH2) → GaCl(NH2) + Cl⁻ (X = Cl)", "ωB97M-V": 0.76, "PBE0-D3(BJ)": 0.77, "r²SCAN-D4": 0.72, "B2GP-PLYP-D3(BJ)": 0.81, "CCSD(T)": 0.85}, {"member": "e⁻ + Ga(NH2)(NHtBu)2 → Ga(NH2)(NHtBu) + NHtBu⁻ (X = NHtBu, tert-butylamido)", "ωB97M-V": 2.84, "PBE0-D3(BJ)": 2.79, "r²SCAN-D4": 2.65, "B2GP-PLYP-D3(BJ)": 2.87}], "agreement": {"margin": 0.05, "all methods": {"on_each_member's_sign": {"agree": 5, "disagree": 0}, "on_each_pair's_order": {"agree": 9, "disagree": 0, "too_close_to_tell": 1}}, "PBE0-D3(BJ) against ωB97M-V": {"on_each_member's_sign": {"agree": 5, "disagree": 0}, "on_each_pair's_order": {"agree": 9, "disagree": 0, "too_close_to_tell": 1}, "mean_difference": -0.004, "mean_absolute_difference_as_percent_of_the_mean_size": 1.2, "mean_absolute_difference_in_changes_between_members_as_percent_of_their_mean_size": 3.8}, "r²SCAN-D4 against ωB97M-V": {"on_each_member's_sign": {"agree": 5, "disagree": 0}, "on_each_pair's_order": {"agree": 9, "disagree": 0, "too_close_to_tell": 1}, "mean_difference": -0.072, "mean_absolute_difference_as_percent_of_the_mean_size": 3.1, "mean_absolute_difference_in_changes_between_members_as_percent_of_their_mean_size": 7.1}, "B2GP-PLYP-D3(BJ) against ωB97M-V": {"on_each_member's_sign": {"agree": 5, "disagree": 0}, "on_each_pair's_order": {"agree": 9, "disagree": 0, "too_close_to_tell": 1}, "mean_difference": 0.066, "mean_absolute_difference_as_percent_of_the_mean_size": 2.8, "mean_absolute_difference_in_changes_between_members_as_percent_of_their_mean_size": 6.3}, "CCSD(T) against ωB97M-V": {"on_each_member's_sign": {"agree": 4, "disagree": 0}, "on_each_pair's_order": {"agree": 6, "disagree": 0}, "mean_difference": 0.075, "mean_absolute_difference_as_percent_of_the_mean_size": 3.4, "mean_absolute_difference_in_changes_between_members_as_percent_of_their_mean_size": 4.0}}}, {"quantity": "the threshold at 0 K of dissociative ionisation, in eV", "methods_and_checks": ["A threshold is the least energy that an electron has to bring for the parts at rest, with no barrier or resonance calculated, and a negative one means that the step gives out energy. Single points in PySCF, in a triple-zeta basis with diffuse functions (quadruple zeta for CCSD(T)), on ωB97X-D3(BJ) structures, with a shared spin–orbit shift and, unless the value is vertical, zero-point energy. A member may never have been made. Each ion has the lowest form that any start reached. Other isomers weren't searched for, and may lie lower. The check that follows covers only the members that are marked as within it. On 16 measured thresholds of dissociative ionisation (of halomethanes, three hydrides and three carbonyls), ωB97M-V is off by a mean of 0.25 eV (2.1%), which passes the limit of 3% that was set beforehand, as do its trends."], "members": [{"member": "e⁻ + GaH2(NH2) → GaH(NH2)⁺ + H + 2 e⁻ (X = H)", "ωB97M-V": 10.22, "PBE0-D3(BJ)": 10.15, "r²SCAN-D4": 10.29, "B2GP-PLYP-D3(BJ)": 10.17, "CCSD(T)": 10.32}, {"member": "e⁻ + GaMe2(NH2) → GaMe(NH2)⁺ + CH3 + 2 e⁻ (X = Me)", "ωB97M-V": 9.52, "PBE0-D3(BJ)": 9.45, "r²SCAN-D4": 9.4, "B2GP-PLYP-D3(BJ)": 9.47, "CCSD(T)": 9.62}, {"member": "e⁻ + GaF2(NH2) → GaF(NH2)⁺ + F + 2 e⁻ (X = F)", "ωB97M-V": 13.22, "PBE0-D3(BJ)": 13.12, "r²SCAN-D4": 13.3, "B2GP-PLYP-D3(BJ)": 13.26, "CCSD(T)": 13.38}, {"member": "e⁻ + GaCl2(NH2) → GaCl(NH2)⁺ + Cl + 2 e⁻ (X = Cl)", "ωB97M-V": 11.76, "PBE0-D3(BJ)": 11.75, "r²SCAN-D4": 11.87, "B2GP-PLYP-D3(BJ)": 11.74, "CCSD(T)": 11.83}, {"member": "e⁻ + Ga(NH2)(NHtBu)2 → Ga(NH2)(NHtBu)⁺ + NHtBu + 2 e⁻ (X = NHtBu, tert-butylamido)", "ωB97M-V": 9.68, "PBE0-D3(BJ)": 9.53, "r²SCAN-D4": 9.5, "B2GP-PLYP-D3(BJ)": 9.71}], "agreement": {"margin": 0.05, "all methods": {"on_each_member's_sign": {"agree": 5, "disagree": 0}, "on_each_pair's_order": {"agree": 10, "disagree": 0}}, "PBE0-D3(BJ) against ωB97M-V": {"on_each_member's_sign": {"agree": 5, "disagree": 0}, "on_each_pair's_order": {"agree": 10, "disagree": 0}, "mean_difference": -0.08, "mean_absolute_difference_as_percent_of_the_mean_size": 0.7, "mean_absolute_difference_in_changes_between_members_as_percent_of_their_mean_size": 3.3}, "r²SCAN-D4 against ωB97M-V": {"on_each_member's_sign": {"agree": 5, "disagree": 0}, "on_each_pair's_order": {"agree": 10, "disagree": 0}, "mean_difference": -0.008, "mean_absolute_difference_as_percent_of_the_mean_size": 1.0, "mean_absolute_difference_in_changes_between_members_as_percent_of_their_mean_size": 8.2}, "B2GP-PLYP-D3(BJ) against ωB97M-V": {"on_each_member's_sign": {"agree": 5, "disagree": 0}, "on_each_pair's_order": {"agree": 10, "disagree": 0}, "mean_difference": -0.01, "mean_absolute_difference_as_percent_of_the_mean_size": 0.3, "mean_absolute_difference_in_changes_between_members_as_percent_of_their_mean_size": 2.7}, "CCSD(T) against ωB97M-V": {"on_each_member's_sign": {"agree": 4, "disagree": 0}, "on_each_pair's_order": {"agree": 6, "disagree": 0}, "mean_difference": 0.107, "mean_absolute_difference_as_percent_of_the_mean_size": 1.0, "mean_absolute_difference_in_changes_between_members_as_percent_of_their_mean_size": 2.1}}}, {"quantity": "the threshold at 0 K of dissociative attachment, with the electron on what remains, in eV", "methods_and_checks": ["A threshold is the least energy that an electron has to bring for the parts at rest, with no barrier or resonance calculated, and a negative one means that the step gives out energy. Single points in PySCF, in a triple-zeta basis with diffuse functions (quadruple zeta for CCSD(T)), on ωB97X-D3(BJ) structures, with a shared spin–orbit shift and, unless the value is vertical, zero-point energy. A member may never have been made. Each ion has the lowest form that any start reached. Other isomers weren't searched for, and may lie lower. Thresholds of attachment aren't checked against measurements."], "members": [{"member": "e⁻ + GaH2(NH2) → GaH(NH2)⁻ + H (X = H)", "ωB97M-V": 2.25, "PBE0-D3(BJ)": 2.22, "r²SCAN-D4": 2.26, "B2GP-PLYP-D3(BJ)": 2.29, "CCSD(T)": 2.28}, {"member": "e⁻ + GaMe2(NH2) → GaMe(NH2)⁻ + CH3 (X = Me)", "ωB97M-V": 2.12, "PBE0-D3(BJ)": 2.11, "r²SCAN-D4": 1.95, "B2GP-PLYP-D3(BJ)": 2.12, "CCSD(T)": 2.1}, {"member": "e⁻ + GaF2(NH2) → GaF(NH2)⁻ + F (X = F)", "ωB97M-V": 3.27, "PBE0-D3(BJ)": 3.26, "r²SCAN-D4": 3.34, "B2GP-PLYP-D3(BJ)": 3.39, "CCSD(T)": 3.4}, {"member": "e⁻ + GaCl2(NH2) → GaCl(NH2)⁻ + Cl (X = Cl)", "ωB97M-V": 2.01, "PBE0-D3(BJ)": 2.09, "r²SCAN-D4": 2.11, "B2GP-PLYP-D3(BJ)": 2.07, "CCSD(T)": 2.05}, {"member": "e⁻ + Ga(NH2)(NHtBu)2 → Ga(NH2)(NHtBu)⁻ + NHtBu (X = NHtBu, tert-butylamido)", "ωB97M-V": 1.99, "PBE0-D3(BJ)": 1.95, "r²SCAN-D4": 1.8, "B2GP-PLYP-D3(BJ)": 2.11}], "agreement": {"margin": 0.05, "all methods": {"on_each_member's_sign": {"agree": 5, "disagree": 0}, "on_each_pair's_order": {"agree": 7, "disagree": 1, "too_close_to_tell": 2}}, "PBE0-D3(BJ) against ωB97M-V": {"on_each_member's_sign": {"agree": 5, "disagree": 0}, "on_each_pair's_order": {"agree": 8, "disagree": 0, "too_close_to_tell": 2}, "mean_difference": -0.002, "mean_absolute_difference_as_percent_of_the_mean_size": 1.5, "mean_absolute_difference_in_changes_between_members_as_percent_of_their_mean_size": 9.3}, "r²SCAN-D4 against ωB97M-V": {"on_each_member's_sign": {"agree": 5, "disagree": 0}, "on_each_pair's_order": {"agree": 8, "disagree": 1, "too_close_to_tell": 1}, "mean_difference": -0.036, "mean_absolute_difference_as_percent_of_the_mean_size": 4.6, "mean_absolute_difference_in_changes_between_members_as_percent_of_their_mean_size": 29.3}, "B2GP-PLYP-D3(BJ) against ωB97M-V": {"on_each_member's_sign": {"agree": 5, "disagree": 0}, "on_each_pair's_order": {"agree": 7, "disagree": 0, "too_close_to_tell": 3}, "mean_difference": 0.068, "mean_absolute_difference_as_percent_of_the_mean_size": 2.9, "mean_absolute_difference_in_changes_between_members_as_percent_of_their_mean_size": 11.4}, "CCSD(T) against ωB97M-V": {"on_each_member's_sign": {"agree": 4, "disagree": 0}, "on_each_pair's_order": {"agree": 5, "disagree": 0, "too_close_to_tell": 1}, "mean_difference": 0.045, "mean_absolute_difference_as_percent_of_the_mean_size": 2.3, "mean_absolute_difference_in_changes_between_members_as_percent_of_their_mean_size": 11.8}}}]}